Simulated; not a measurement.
{"series": "The I2 stacking fault on (0 0 0 1) in wurtzite ZnO with a guest on a twelfth of the sites of Zn", "what_changes": "the guest", "about": "These values are gathered from the members' own records, and the series may have further members that aren't given here. A pair of members is compared in the methods that have both. The methods disagree on it if two put it in opposite orders, each by more than any stated margin, and it's otherwise too close to tell if one is within that margin. Signs are counted likewise. A percentage is null where the mean size is within the margin. Agreement between methods doesn't show that they're right.", "quantities": [{"quantity": "the fault's energy, in mJ/m²", "methods_and_checks": ["r²SCAN relaxed a member in the DFT code, with plane waves and PAW, and any other functional is a single point on that structure, scaled to its own volume but for HSE06 and TASK. The changes from the pure host missed their check against six measured alloys, of Cu, Ag, Ni and Ge. All fell, as measured, but five fell too far, and the median error was 91% (19 mJ/m²). In Cu that can take the energy below zero, where the measured ones stay positive. The one semiconductor was GeSi, whose measured change is within its own error. Real alloys needn't be random."], "members": [{"member": "none", "r2SCAN": 67.8, "HSE06": 81.2, "PBEsol": 53.1}, {"member": "Mg", "note": "Its 3 quasirandom cells span 0.1 mJ/m².", "r2SCAN": 76.6, "HSE06": 90.0, "PBEsol": 61.5}, {"member": "Cd", "note": "Its 3 quasirandom cells span 5.0 mJ/m².", "r2SCAN": 70.5, "HSE06": 82.7, "PBEsol": 55.8}], "agreement": {"margin": 3.0, "all methods": {"on_each_member's_sign": {"agree": 3, "disagree": 0}, "on_each_pair's_order": {"agree": 2, "disagree": 0, "too_close_to_tell": 1}}, "HSE06 against r2SCAN": {"on_each_member's_sign": {"agree": 3, "disagree": 0}, "on_each_pair's_order": {"agree": 2, "disagree": 0, "too_close_to_tell": 1}, "mean_difference": 13.0, "mean_absolute_difference_as_percent_of_the_mean_size": 18.1, "mean_absolute_difference_in_changes_between_members_as_percent_of_their_mean_size": 13.6}, "PBEsol against r2SCAN": {"on_each_member's_sign": {"agree": 3, "disagree": 0}, "on_each_pair's_order": {"agree": 2, "disagree": 0, "too_close_to_tell": 1}, "mean_difference": -14.8, "mean_absolute_difference_as_percent_of_the_mean_size": 20.7, "mean_absolute_difference_in_changes_between_members_as_percent_of_their_mean_size": 4.5}}}]}